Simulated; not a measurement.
{"material": "ScB₂ on SiGe(110)", "family": "metallic compounds on silicon and germanium", "design": {"semiconductor": "SiGe", "face": "(110)", "contact": "ScB2"}, "name": "ScB₂ on SiGe(110)", "semiconductor": "SiGe", "semiconductor_face": "(110)", "contact": "ScB2", "contact_structure": "relaxed from COD 1510831", "contact_space_group": "P6/mmm", "spin": "none, so any magnetic order is left out", "terminating_element": null, "segregated_element": null, "method": "Periodic cells of alternating semiconductor and contact, each with two interfaces and its own orientation of the contact, which takes the strain. The learned potential PET-MAD chose each cell's endings and arrangement. Our DFT code then relaxed all but the semiconductor's middle in r²SCAN (PAW, 480 eV). A barrier joins r²SCAN's Fermi level to the bulk's HSE06 band edges through the electrostatic potential in that middle, with spin–orbit coupling in the valence edge. It and the interface energy are means of the cell's two interfaces. The interface energy is against the bulk semiconductor and the strained contact, whose strain energy is the learned potential's, at the chemical potentials given, which are in the middle of any range that is left free, and against the pure element for any added atoms. That with no reservoir has each cell at the potentials that favour it least, of those that the two crystals allow. A relaxation has settled once its forces are under 0.12 eV/Å and the next step promises under 0.03 eV, or once they are under 0.35 eV/Å and two steps have gained under 0.03 eV.", "check_against_measurements": {"summary": "This method failed its comparison with measurements on such contacts. Against published barriers of 12 compound contacts on Si and Ge, half of them sputtered nitrides and most with one reading, it was 0.30 eV off (root mean square). The difference between two contacts was 0.36 eV off, which is worse than the 0.26 eV of predicting none, and had the right sign in only 7 of 18 pairs that differ by 0.2 eV or more. Three of the nitrides, including the worst miss, had an amorphous layer at the interface, which the calculation lacks, but it fails without them too. SiGe and interface energies are unchecked. So these values are this method's, and aren't known to be a real contact's.", "properties": {}}, "notes": ["with one cell, the barrier is that of the arrangement found, and another search could give a different one", "every interface is clean and at 0 K; the search lets the outer 3 to 4 Å of each crystal mix, which for a reactive metal can take up most or all of the contact, as that may be only 11 Å thick", "the search is short and can miss the lowest arrangement, and the barriers have no image lowering or band bending", "the k-mesh is shifted to leave out the zone's centre, so states at a band's very edge aren't sampled; a negative barrier means that the Fermi level lies in the band, and its size is rough", "VASP supplied the band edges' small steps from the k-mesh to the true extrema, and the spin–orbit shift", "SiGe is an ordered crystal, which stands for the alloy with equal parts"], "electron_barrier_eV": 0.64, "hole_barrier_eV": 0.39, "hse06_band_gap_eV": 1.03, "interface_energy_J_per_m2": 1.0, "interface_energy_with_no_reservoir_J_per_m2": 2.29, "values_are": "means over the cells", "cells_without_a_result": 0, "barrier_standard_error_eV": 0.14, "barrier_standard_error_is": "from the 0.14 eV by which such a contact's cells usually scatter", "chemical_potentials_against_the_elements_eV": {"Si": 0.01, "Ge": 0.01, "Sc": -1.38, "B": -0.68}, "cells": [{"contact_face": "(0001)", "contact_strains_percent": [1.9, -0.2], "area_angstrom2": 87.0, "formula": "B80Ge52Sc50Si52", "electron_barrier_eV": 0.64, "hole_barrier_eV": 0.39, "interface_energy_J_per_m2": 1.0, "k_mesh": [6, 2, 1], "largest_force_eV_per_angstrom": 0.1, "relaxation_settled": true, "thickest_mixed_layer_angstrom": 0.0, "contact_atoms": 130, "contact_atoms_over_3.6_angstrom_from_the_semiconductors": 110, "structure_from_the_learned_potential": {"lattice_angstrom": [[0.0, 5.545, 0.0], [-15.682, 0.0, 0.0], [-4.72, 2.756, 42.256]], "species": ["B", "B", "B", "B", "B", "B", "B", "B", "B", "B", "B", "B", "B", "B", "B", "B", "B", "B", "B", "B", "Sc", "Sc", "Sc", "Sc", "Sc", "Sc", "Sc", "Sc", "Sc", "Sc", "Si", "Si", "Ge", "Ge", "Si", "Si", "Ge", "Ge", "Ge", "Si", "Si", "Ge", "Ge", "Si", "Ge", "Si", "Si", "Si", "Si", "Si", "Ge", "Ge", "Ge", "Ge", "Si", "Si", "Si", "Si", "Ge", "Ge", "Ge", "Ge", "Si", "Si", "Si", "Si", "Ge", "Ge", "Ge", "Ge", "Si", "Si", "Si", "Si", "Ge", "Ge", "Ge", "Ge", "Si", "Si", "Si", "Si", "Ge", "Ge", "Ge", "Ge", "Si", "Si", "Si", "Si", "Ge", "Ge", "Ge", "Ge", "Si", "Si", "Si", "Si", "Ge", "Ge", "Ge", "Ge", "Si", "Si", "Si", "Si", "Ge", "Ge", "Ge", "Ge", "Ge", "Ge", "Ge", "Ge", "Si", "Si", "Si", "Si", "Si", "Ge", "Si", "Ge", "Ge", "Si", "Si", "Ge", "Ge", "Ge", "Si", "Si", "Ge", "Ge", "Si", "Si", "Sc", "Sc", "Sc", "Sc", "Sc", "Sc", "Sc", "Sc", "Sc", "Sc", "B", "B", "B", "B", "B", "B", "B", "B", "B", "B", "B", "B", "B", "B", "B", "B", "B", "B", "B", "B", "Sc", "Sc", "Sc", "Sc", "Sc", "Sc", "Sc", "Sc", "Sc", "Sc", "B", "B", "B", "B", "B", "B", "B", "B", "B", "B", "B", "B", "B", "B", "B", "B", "B", "B", "B", "B", "Sc", "Sc", "Sc", "Sc", "Sc", "Sc", "Sc", "Sc", "Sc", "Sc", "B", "B", "B", "B", "B", "B", "B", "B", "B", "B", "B", "B", "B", "B", "B", "B", "B", "B", "B", "B", "Sc", "Sc", "Sc", "Sc", "Sc", "Sc", "Sc", "Sc", "Sc", "Sc"], "cartesian_positions_angstrom": [[-10.476, 2.534, -15.839], [-13.609, 2.523, -15.835], [-7.336, 4.463, -15.833], [-1.071, 2.545, -15.833], [-4.204, 4.467, -15.828], [-1.053, 4.434, -15.825], [-10.49, 4.421, -15.816], [-2.638, 1.654, -15.808], [-8.905, 1.637, -15.81], [-5.769, 1.68, -15.804], [-15.173, 5.323, -15.808], [-7.325, 2.579, -15.804], [-12.049, 5.313, -15.806], [-8.906, 5.367, -15.804], [-4.213, 2.588, -15.793], [-2.64, 5.379, -15.794], [-13.605, 4.396, -15.796], [-15.171, 1.604, -15.794], [-12.048, 1.601, -15.787], [-5.77, 5.391, -15.779], [-8.913, 3.511, -14.22], [-2.619, 3.541, -14.194], [-15.195, 3.426, -14.163], [-12.025, 3.407, -14.124], [-5.778, 3.587, -14.116], [-1.059, 0.727, -14.066], [-10.484, 0.712, -14.06], [-7.33, 0.768, -14.04], [-13.607, 0.68, -14.031], [-4.211, 0.781, -14.02], [-13.696, 2.842, -11.934], [-9.893, 2.697, -11.893], [-3.955, 4.118, -11.89], [-7.754, 4.17, -11.885], [-1.87, 2.599, -11.856], [-5.871, 2.43, -11.802], [-0.044, 4.425, -11.807], [-11.733, 4.493, -11.787], [-13.721, 1.503, -9.879], [-3.907, 5.448, -9.871], [-7.844, 5.48, -9.867], [-9.778, 1.415, -9.845], [-1.972, 1.37, -9.805], [-15.664, 0.064, -9.773], [-5.868, 1.28, -9.747], [-11.767, 0.1, -9.752], [-9.794, 2.777, -7.862], [-5.877, 2.751, -7.843], [-1.957, 2.767, -7.849], [-13.718, 2.802, -7.86], [-7.838, 4.147, -7.862], [-3.912, 4.136, -7.856], [-11.754, 4.18, -7.842], [-15.677, 4.173, -7.843], [-11.759, 0.008, -5.877], [-7.84, -0.006, -5.894], [-3.92, -0.008, -5.894], [0.002, 0.005, -5.879], [-13.718, 1.396, -5.897], [-9.797, 1.39, -5.891], [-5.878, 1.379, -5.875], [-1.957, 1.384, -5.883], [-9.802, 2.772, -3.921], [-5.881, 2.772, -3.921], [-1.96, 2.772, -3.921], [-13.722, 2.772, -3.921], [-11.762, 4.158, -3.921], [-7.841, 4.158, -3.921], [-3.921, 4.158, -3.921], [0.0, 4.158, -3.921], [-7.841, 0.0, -1.96], [-3.921, 0.0, -1.96], [0.0, 0.0, -1.96], [-11.762, 0.0, -1.96], [-9.802, 1.386, -1.96], [-5.881, 1.386, -1.96], [-1.96, 1.386, -1.96], [-13.722, 1.386, -1.96], [-5.881, 2.772, 0.0], [-1.96, 2.772, 0.0], [-13.722, 2.772, 0.0], [-9.802, 2.772, 0.0], [-7.841, 4.158, 0.0], [-3.921, 4.158, 0.0], [0.0, 4.158, 0.0], [-11.762, 4.158, 0.0], [-3.921, 0.0, 1.96], [0.0, 0.0, 1.96], [-11.762, 0.0, 1.96], [-7.841, 0.0, 1.96], [-5.881, 1.386, 1.96], [-1.96, 1.386, 1.96], [-13.722, 1.386, 1.96], [-9.802, 1.386, 1.96], [-1.96, 2.772, 3.921], [-13.722, 2.772, 3.921], [-9.802, 2.772, 3.921], [-5.881, 2.772, 3.921], [-3.921, 4.158, 3.921], [0.0, 4.158, 3.921], [-11.762, 4.158, 3.921], [-7.841, 4.158, 3.921], [-0.003, 0.003, 5.879], [-11.764, 0.005, 5.877], [-7.845, -0.009, 5.894], [-3.925, -0.01, 5.895], [-1.963, 1.382, 5.881], [-13.724, 1.393, 5.894], [-9.802, 1.386, 5.888], [-5.884, 1.376, 5.873], [-11.765, 4.173, 7.839], [-15.687, 4.168, 7.841], [-3.922, 4.13, 7.855], [-7.849, 4.14, 7.86], [-13.728, 2.796, 7.858], [-1.966, 2.762, 7.848], [-5.887, 2.744, 7.841], [-9.804, 2.77, 7.859], [-11.781, 0.09, 9.75], [-5.882, 1.268, 9.742], [-15.678, 0.055, 9.773], [-1.985, 1.36, 9.802], [-9.792, 1.404, 9.839], [-7.859, 5.47, 9.868], [-3.92, 5.439, 9.873], [-13.734, 1.491, 9.875], [-11.749, 4.474, 11.781], [-0.061, 4.406, 11.801], [-5.89, 2.418, 11.796], [-1.881, 2.588, 11.852], [-7.776, 4.148, 11.88], [-3.973, 4.098, 11.888], [-9.912, 2.683, 11.886], [-13.711, 2.832, 11.927], [-4.232, 0.758, 14.024], [-13.627, 0.66, 14.029], [-7.35, 0.744, 14.041], [-10.503, 0.693, 14.058], [-1.08, 0.706, 14.065], [-5.798, 3.562, 14.119], [-12.043, 3.387, 14.123], [-15.216, 3.405, 14.161], [-2.639, 3.519, 14.196], [-8.931, 3.49, 14.219], [-5.788, 5.37, 15.775], [-12.066, 1.583, 15.78], [-15.189, 1.585, 15.786], [-13.623, 4.377, 15.787], [-2.659, 5.358, 15.789], [-4.232, 2.565, 15.789], [-8.924, 5.348, 15.798], [-12.067, 5.295, 15.799], [-7.344, 2.557, 15.8], [-15.192, 5.304, 15.801], [-8.923, 1.617, 15.803], [-5.787, 1.658, 15.8], [-2.657, 1.632, 15.803], [-10.507, 4.404, 15.807], [-1.071, 4.414, 15.817], [-4.222, 4.446, 15.822], [-1.089, 2.524, 15.826], [-7.354, 4.443, 15.826], [-13.628, 2.504, 15.828], [-10.495, 2.515, 15.832], [-13.628, 0.687, 17.591], [-12.062, 3.463, 17.594], [-1.082, 0.702, 17.595], [-15.195, 3.464, 17.594], [-4.221, 0.721, 17.59], [-2.652, 3.485, 17.594], [-7.354, 0.719, 17.593], [-5.787, 3.495, 17.592], [-10.494, 0.698, 17.596], [-8.924, 3.482, 17.597], [-12.059, 1.624, 19.354], [-10.491, 4.401, 19.354], [-15.194, 1.624, 19.353], [-13.626, 4.395, 19.353], [-2.649, 1.632, 19.354], [-1.08, 4.399, 19.353], [-5.785, 1.637, 19.355], [-4.217, 4.408, 19.354], [-8.922, 1.633, 19.355], [-7.354, 4.409, 19.355], [-12.06, 5.317, 19.357], [-10.491, 2.548, 19.357], [-15.195, 5.316, 19.356], [-13.627, 2.542, 19.356], [-2.651, 5.325, 19.353], [-1.082, 2.547, 19.355], [-5.786, 5.33, 19.353], [-4.219, 2.555, 19.353], [-8.922, 5.326, 19.355], [-7.354, 2.556, 19.354], [-13.627, 0.704, 21.128], [-12.059, 3.478, 21.128], [-1.082, 0.702, 21.127], [-15.196, 3.474, 21.127], [-4.218, 0.707, 21.127], [-2.65, 3.477, 21.126], [-7.355, 0.712, 21.128], [-5.786, 3.482, 21.127], [-10.491, 0.709, 21.129], [-8.923, 3.483, 21.128], [-12.058, 1.636, 22.896], [-10.489, 4.411, 22.896], [-15.195, 1.627, 22.896], [-13.626, 4.403, 22.896], [-2.648, 1.624, 22.896], [-1.081, 4.396, 22.896], [-5.784, 1.632, 22.896], [-4.215, 4.399, 22.896], [-8.921, 1.639, 22.897], [-7.353, 4.408, 22.896], [-12.058, 5.328, 22.899], [-10.49, 2.559, 22.899], [-15.195, 5.319, 22.895], [-13.626, 2.552, 22.897], [-2.649, 5.316, 22.895], [-1.081, 2.544, 22.894], [-5.786, 5.324, 22.896], [-4.217, 2.548, 22.895], [-8.922, 5.331, 22.9], [-7.355, 2.557, 22.898], [-13.627, 0.711, 24.658], [-12.057, 3.494, 24.664], [-1.083, 0.691, 24.66], [-15.198, 3.471, 24.66], [-4.216, 0.696, 24.66], [-2.649, 3.461, 24.664], [-7.356, 0.718, 24.661], [-5.785, 3.479, 24.661], [-10.49, 0.727, 24.665], [-8.924, 3.499, 24.667]]}, "structure_relaxed_in_r2scan": {"lattice_angstrom": [[0.0, 5.545, 0.0], [-15.682, 0.0, 0.0], [-4.722, 2.762, 42.182]], "species": ["B", "B", "B", "B", "B", "B", "B", "B", "B", "B", "B", "B", "B", "B", "B", "B", "B", "B", "B", "B", "Sc", "Sc", "Sc", "Sc", "Sc", "Sc", "Sc", "Sc", "Sc", "Sc", "Si", "Si", "Ge", "Ge", "Si", "Si", "Ge", "Ge", "Ge", "Si", "Si", "Ge", "Ge", "Si", "Ge", "Si", "Si", "Si", "Si", "Si", "Ge", "Ge", "Ge", "Ge", "Si", "Si", "Si", "Si", "Ge", "Ge", "Ge", "Ge", "Si", "Si", "Si", "Si", "Ge", "Ge", "Ge", "Ge", "Si", "Si", "Si", "Si", "Ge", "Ge", "Ge", "Ge", "Si", "Si", "Si", "Si", "Ge", "Ge", "Ge", "Ge", "Si", "Si", "Si", "Si", "Ge", "Ge", "Ge", "Ge", "Si", "Si", "Si", "Si", "Ge", "Ge", "Ge", "Ge", "Si", "Si", "Si", "Si", "Ge", "Ge", "Ge", "Ge", "Ge", "Ge", "Ge", "Ge", "Si", "Si", "Si", "Si", "Si", "Ge", "Si", "Ge", "Ge", "Si", "Si", "Ge", "Ge", "Ge", "Si", "Si", "Ge", "Ge", "Si", "Si", "Sc", "Sc", "Sc", "Sc", "Sc", "Sc", "Sc", "Sc", "Sc", "Sc", "B", "B", "B", "B", "B", "B", "B", "B", "B", "B", "B", "B", "B", "B", "B", "B", "B", "B", "B", "B", "Sc", "Sc", "Sc", "Sc", "Sc", "Sc", "Sc", "Sc", "Sc", "Sc", "B", "B", "B", "B", "B", "B", "B", "B", "B", "B", "B", "B", "B", "B", "B", "B", "B", "B", "B", "B", "Sc", "Sc", "Sc", "Sc", "Sc", "Sc", "Sc", "Sc", "Sc", "Sc", "B", "B", "B", "B", "B", "B", "B", "B", "B", "B", "B", "B", "B", "B", "B", "B", "B", "B", "B", "B", "Sc", "Sc", "Sc", "Sc", "Sc", "Sc", "Sc", "Sc", "Sc", "Sc"], "cartesian_positions_angstrom": [[-10.47, 2.533, -15.808], [-13.612, 2.526, -15.805], [-7.34, 4.445, -15.806], [-1.071, 2.539, -15.805], [-4.201, 4.447, -15.81], [-1.057, 4.429, -15.802], [-10.482, 4.422, -15.793], [-2.636, 1.648, -15.779], [-8.906, 1.638, -15.775], [-5.768, 1.664, -15.783], [-15.176, 5.316, -15.775], [-7.33, 2.559, -15.79], [-12.045, 5.311, -15.776], [-8.902, 5.343, -15.771], [-4.205, 2.567, -15.783], [-2.638, 5.352, -15.767], [-13.61, 4.402, -15.774], [-15.172, 1.616, -15.766], [-12.048, 1.612, -15.763], [-5.767, 5.361, -15.763], [-8.907, 3.494, -14.221], [-2.625, 3.52, -14.209], [-15.194, 3.424, -14.18], [-12.032, 3.411, -14.162], [-5.771, 3.561, -14.162], [-1.063, 0.717, -14.069], [-10.487, 0.709, -14.061], [-7.312, 0.739, -14.059], [-13.604, 0.682, -14.045], [-4.22, 0.751, -14.057], [-13.698, 2.832, -11.901], [-9.891, 2.712, -11.865], [-3.956, 4.148, -11.884], [-7.777, 4.194, -11.866], [-1.874, 2.631, -11.838], [-5.884, 2.493, -11.78], [-0.029, 4.402, -11.801], [-11.746, 4.454, -11.78], [-13.722, 1.491, -9.862], [-3.907, 5.465, -9.857], [-7.849, 5.494, -9.843], [-9.787, 1.416, -9.832], [-1.968, 1.376, -9.802], [-15.664, 0.055, -9.769], [-5.872, 1.298, -9.748], [-11.77, 0.085, -9.749], [-9.795, 2.78, -7.851], [-5.878, 2.759, -7.84], [-1.958, 2.772, -7.845], [-13.72, 2.8, -7.85], [-7.841, 4.152, -7.85], [-3.914, 4.144, -7.851], [-11.758, 4.178, -7.836], [-15.679, 4.174, -7.837], [-11.759, 0.007, -5.874], [-7.84, -0.001, -5.888], [-3.919, -0.002, -5.891], [0.002, 0.006, -5.876], [-13.72, 1.394, -5.894], [-9.8, 1.391, -5.889], [-5.88, 1.384, -5.877], [-1.958, 1.388, -5.883], [-9.802, 2.772, -3.921], [-5.881, 2.772, -3.921], [-1.96, 2.772, -3.921], [-13.722, 2.772, -3.921], [-11.762, 4.158, -3.921], [-7.841, 4.158, -3.921], [-3.921, 4.158, -3.921], [0.0, 4.158, -3.921], [-7.841, 0.0, -1.96], [-3.921, 0.0, -1.96], [0.0, 0.0, -1.96], [-11.762, 0.0, -1.96], [-9.802, 1.386, -1.96], [-5.881, 1.386, -1.96], [-1.96, 1.386, -1.96], [-13.722, 1.386, -1.96], [-5.881, 2.772, 0.0], [-1.96, 2.772, 0.0], [-13.722, 2.772, 0.0], [-9.802, 2.772, 0.0], [-7.841, 4.158, 0.0], [-3.921, 4.158, 0.0], [0.0, 4.158, 0.0], [-11.762, 4.158, 0.0], [-3.921, 0.0, 1.96], [0.0, 0.0, 1.96], [-11.762, 0.0, 1.96], [-7.841, 0.0, 1.96], [-5.881, 1.386, 1.96], [-1.96, 1.386, 1.96], [-13.722, 1.386, 1.96], [-9.802, 1.386, 1.96], [-1.96, 2.772, 3.921], [-13.722, 2.772, 3.921], [-9.802, 2.772, 3.921], [-5.881, 2.772, 3.921], [-3.921, 4.158, 3.921], [0.0, 4.158, 3.921], [-11.762, 4.158, 3.921], [-7.841, 4.158, 3.921], [-0.002, 0.003, 5.879], [-11.762, 0.004, 5.877], [-7.843, -0.004, 5.892], [-3.922, -0.005, 5.894], [-1.961, 1.386, 5.886], [-13.723, 1.393, 5.896], [-9.804, 1.389, 5.891], [-5.883, 1.382, 5.879], [-11.764, 4.174, 7.842], [-15.685, 4.169, 7.842], [-3.92, 4.14, 7.856], [-7.847, 4.148, 7.856], [-13.726, 2.795, 7.856], [-1.964, 2.767, 7.852], [-5.883, 2.753, 7.846], [-9.801, 2.775, 7.857], [-11.777, 0.075, 9.76], [-5.879, 1.291, 9.756], [-15.67, 0.049, 9.777], [-1.974, 1.372, 9.813], [-9.794, 1.408, 9.838], [-7.856, 5.486, 9.853], [-3.913, 5.46, 9.864], [-13.728, 1.484, 9.871], [-11.749, 4.441, 11.794], [-0.033, 4.398, 11.812], [-5.89, 2.483, 11.792], [-1.878, 2.629, 11.852], [-7.785, 4.181, 11.879], [-3.962, 4.141, 11.894], [-9.897, 2.696, 11.876], [-13.706, 2.824, 11.914], [-4.241, 0.738, 14.078], [-13.625, 0.67, 14.064], [-7.333, 0.728, 14.08], [-10.507, 0.698, 14.082], [-1.082, 0.704, 14.09], [-5.789, 3.548, 14.18], [-12.052, 3.399, 14.181], [-15.213, 3.412, 14.197], [-2.644, 3.507, 14.228], [-8.926, 3.482, 14.237], [-5.786, 5.348, 15.783], [-12.068, 1.6, 15.784], [-15.192, 1.604, 15.785], [-13.63, 4.39, 15.794], [-2.657, 5.339, 15.79], [-4.225, 2.555, 15.805], [-8.921, 5.33, 15.79], [-12.064, 5.298, 15.796], [-7.349, 2.548, 15.809], [-15.194, 5.303, 15.796], [-8.925, 1.627, 15.797], [-5.787, 1.653, 15.804], [-2.654, 1.636, 15.8], [-10.502, 4.408, 15.817], [-1.077, 4.417, 15.819], [-4.219, 4.434, 15.829], [-1.09, 2.527, 15.828], [-7.359, 4.432, 15.829], [-13.63, 2.514, 15.826], [-10.489, 2.522, 15.825], [-13.629, 0.686, 17.595], [-12.062, 3.457, 17.59], [-1.081, 0.7, 17.594], [-15.197, 3.461, 17.592], [-4.222, 0.719, 17.597], [-2.65, 3.485, 17.596], [-7.354, 0.716, 17.596], [-5.788, 3.494, 17.592], [-10.495, 0.694, 17.594], [-8.925, 3.478, 17.596], [-12.061, 1.635, 19.338], [-10.493, 4.407, 19.346], [-15.197, 1.634, 19.34], [-13.629, 4.401, 19.339], [-2.651, 1.64, 19.348], [-1.083, 4.407, 19.346], [-5.788, 1.646, 19.345], [-4.22, 4.413, 19.353], [-8.925, 1.642, 19.34], [-7.356, 4.414, 19.352], [-12.06, 5.307, 19.344], [-10.493, 2.541, 19.347], [-15.198, 5.307, 19.342], [-13.628, 2.538, 19.354], [-2.651, 5.314, 19.338], [-1.083, 2.54, 19.348], [-5.787, 5.318, 19.34], [-4.219, 2.548, 19.342], [-8.924, 5.315, 19.343], [-7.355, 2.548, 19.345], [-13.628, 0.701, 21.102], [-12.06, 3.475, 21.107], [-1.082, 0.7, 21.104], [-15.198, 3.473, 21.108], [-4.219, 0.704, 21.103], [-2.65, 3.475, 21.109], [-7.355, 0.707, 21.102], [-5.788, 3.48, 21.107], [-10.492, 0.707, 21.103], [-8.924, 3.479, 21.108], [-12.06, 1.641, 22.86], [-10.492, 4.418, 22.864], [-15.197, 1.633, 22.864], [-13.629, 4.411, 22.864], [-2.651, 1.63, 22.871], [-1.083, 4.406, 22.87], [-5.787, 1.638, 22.862], [-4.219, 4.41, 22.873], [-8.924, 1.642, 22.856], [-7.355, 4.416, 22.868], [-12.06, 5.319, 22.865], [-10.492, 2.546, 22.87], [-15.196, 5.311, 22.86], [-13.628, 2.54, 22.871], [-2.65, 5.311, 22.856], [-1.081, 2.534, 22.868], [-5.787, 5.316, 22.864], [-4.219, 2.537, 22.864], [-8.924, 5.323, 22.866], [-7.355, 2.545, 22.868], [-13.629, 0.707, 24.611], [-12.057, 3.49, 24.611], [-1.082, 0.687, 24.617], [-15.199, 3.468, 24.613], [-4.218, 0.689, 24.616], [-2.649, 3.46, 24.612], [-7.354, 0.713, 24.612], [-5.786, 3.474, 24.613], [-10.492, 0.724, 24.615], [-8.925, 3.493, 24.61]]}}], "notes_on_the_results": {"notes": ["the search could add or remove atoms at the chemical potentials given, as if from a reservoir, and the interface energy includes what that gained; had the two crystals been their only source, with pure elements left over, the same cells would give 2.29 J/m², or less if those elements reacted in turn"]}, "run_times": ["structure search with the learned potential PET-MAD, 7 runs (167 to 247 atoms): 675 to 1,355 s each on 16 vCPUs (AMD EPYC, Intel Xeon).", "r²SCAN relaxation in our DFT code (234 atoms): 218 s on 16 vCPUs (AMD EPYC).", "r²SCAN single point in our DFT code (234 atoms): 305 s on 60 vCPUs (Intel Xeon)."]}